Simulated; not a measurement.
{"formula": "HfRhBi", "space_group": "F-43m", "property": "band gap under pressure", "method": {"name": "r²SCAN, from cells of slightly less and more volume with the shape and atoms relaxed, at 0 K", "program": "dft", "known_error": "In our tests of r²SCAN on nine mostly stiff crystals without moments, the gap's dE/d ln V was on average 1.0 eV from the measured one and its dE/dP 7 meV per GPa, though a soft crystal's error per GPa can be many times that."}, "notes": ["The remaining notes are on the crystal's structure and ground state.", "The ground state's two gaps alone don't show whether spin–orbit coupling has inverted the bands.", "Without spin–orbit coupling, the gap in r²SCAN of a compound of Pb, Bi or Po can be far wider than the real one, as it is in PbTe and Bi₂Te₃."], "caution": "Some of these results are doubtful; see the notes after them.", "values": {"gap_slope_with_pressure_meV_per_GPa": 56.8, "gap_slope_with_log_volume_eV": -7.88, "least_direct_gap_slope_with_log_volume_eV": -7.88, "hydrostatic_bulk_modulus_GPa": 139}, "structure": {"cell": {"a": 6.379}, "sites": [["Hf", "4a", 0, 0, 0], ["Rh", "4c", 0.25, 0.25, 0.25], ["Bi", "4b", 0.5, 0.5, 0.5]], "relaxed_in": "r²SCAN", "starting_structure": "a calculated one, made by putting other elements into a structure from the Materials Project or the Crystallography Open Database and relaxing it with the learned potential PET-OMat"}, "ground_state": {"method": "r²SCAN", "program": "dft", "energy_above_hull_meV_per_atom": 0, "band_gap_eV": 0.52, "band_gap_with_spin_orbit_eV": 0.54, "magnetic_order": "none"}, "notes_on_the_results": {"notes": ["With 2% less and more volume (steps of 0.02 in ln V), and the shape and atoms relaxed, the pressure changes by +2.91 and −2.65 GPa, which is a bulk modulus of 139 GPa.", "The r²SCAN gap changes by +160 meV when squeezed and by −155 meV when stretched, so dE/d ln V is −7.88 eV and dE/dP is 56.8 meV per GPa.", "The gap stays direct, so the least direct gap has nearly the same slope.", "Spin–orbit coupling may invert the bands, and these values, which leave it out, could then be far off."]}, "run_times": {"this_property": ["r²SCAN relaxation in a fixed cell, 3 runs (3 atoms, 8×8×8 k-mesh, 1 step): 6 to 7 s each on 4 vCPUs (AMD EPYC), summing to 20 s.", "r²SCAN single point with band energies, 3 runs (3 atoms, 7×7×7 k-mesh, bands at 32 k-points): 6 s each on 4 vCPUs (AMD EPYC), summing to 18 s.", "Together these used 2.5 vCPU-minutes."]}}